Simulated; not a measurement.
{"material": "amorphous Sb₂₇S₇₃", "family": "infrared chalcogenide glasses", "design": {"base": "S", "second": "Sb", "second_percent": 27, "third": null, "third_percent": 0, "fourth": null, "fourth_percent": 0}, "nominal_atomic_percent": {"S": 73.0, "Sb": 27.0}, "method": "One cell of this glass. A learned potential (a NEP) made a melt of about 100 atoms at 1400 K. The DFT code then cooled it on r²SCAN+rVV10's own forces, from 1200 to 300 K at 14 K/ps under 0.3 GPa, at Γ, with large-core PAW datasets, a cutoff of 300 eV, a smearing of 0.15 eV, steps of 7 fs and a loose convergence of the electrons. It then relaxed the atoms and the volume at 0 K, with its usual datasets. One cell's values scatter about the glass's. The load was chosen to bring six trial glasses near their measured densities when a learned potential cooled them. So fast a quench leaves more disorder than a real glass has, and the composition may really crystallise or unmix. The DFT code calculated the cells in r²SCAN+rVV10 at Γ, without spin. A cell counts as relaxed if no force is over 0.15 eV/Å. A learned potential proposes how the ions follow a strain or a field, and directions in which it slides are pinned. That can leave one cell's modulus a fifth too high. The moduli are Voigt's averages, an upper bound. Neighbours are counted within 0.4 Å of the sum of their covalent radii but not across four-membered rings, and their means are over the atoms. The mean bond length averages each kind of bond's median. The formation energy is from the elements' crystals, in the same build and at the same cutoff but on their own k-meshes, with no correction. The electrons' responses are plain r²SCAN's. ε∞ and the Born charges are by perturbation theory, on a shifted 2×2×2 mesh. The spectrum is the DFT code's, of independent electrons on a 2×2×2 mesh, with the empty bands raised by HSE06's shift. Tauc's line is fitted where α is 100,000 to 400,000 per cm. The index is at 1550 nm, from that spectrum alone. The index leaves out the defects' absorption, below the Tauc gap or under 0.25 eV in r²SCAN. From that cut up to the foot of the range of Tauc's fit, or to 0.2 eV above the cut if that is higher, ε₂ is capped by a curve of Tauc's form, (1 − cut/E)², which is scaled to meet the spectrum there, so that ε₂ falls to zero with no step. That shape is a choice. The cut, and the share of ε₂ that the cap keeps, are the whole glass's. A nearly gapless cell's index can be a fifth from the others'. In plain r²SCAN this cell's gap is 0.41 eV at Γ, but 0.32 eV on the spectrum's mesh, so a gap at Γ overstates its band gap.", "check_against_measurements": "None of these values has been checked against measurements.", "atoms_in_the_cell": {"S": 71, "Sb": 26}, "density_g_per_cm3": 3.336, "youngs_modulus_gpa": null, "mean_coordination": 2.289, "mean_bond_length_angstrom": 2.374, "formation_energy_ev_per_atom": -0.108, "static_dielectric_constant": 14.314, "refractive_index": 2.527, "tauc_gap_ev": 1.972, "bulk_modulus_gpa": null, "shear_modulus_gpa": null, "electronic_dielectric_constant": 7.45, "hse06_gap_between_levels_at_gamma_ev": 0.633, "failures": [], "structure_relaxed_by_dft": {"cubic_cell_side_angstrom": 13.94, "positions_angstrom": {"S": [[8.623, 1.375, 3.664], [8.394, 3.646, 0.144], [12.304, 7.371, 7.824], [11.562, 13.516, 11.996], [11.318, 6.32, 13.18], [3.906, 1.043, 9.247], [9.292, 9.905, 3.283], [8.334, 7.261, 8.108], [5.648, 7.776, 4.063], [2.491, 2.063, 1.849], [6.38, 10.249, 6.399], [5.697, 12.585, 4.034], [13.428, 10.185, 6.424], [10.328, 4.884, 2.153], [10.635, 4.917, 9.457], [2.249, 7.231, 11.396], [13.934, 9.066, 9.933], [6.286, 1.492, 6.255], [5.11, 0.227, 2.881], [10.117, 3.196, 6.053], [0.619, 5.236, 8.574], [0.173, 13.413, 7.391], [4.625, 8.511, 8.75], [4.197, 11.142, 3.818], [12.939, 3.143, 11.393], [10.751, 9.569, 2.045], [11.708, 12.002, 3.98], [2.038, 12.193, 0.464], [9.9, 11.574, 4.507], [10.012, 12.171, 8.339], [11.703, 4.838, 0.635], [10.899, 6.108, 3.717], [9.833, 8.011, 10.748], [5.401, 11.94, 0.04], [0.813, 12.339, 12.777], [11.526, 11.283, 9.529], [9.501, 10.529, 7.314], [0.394, 6.974, 4.995], [13.897, 1.803, 4.765], [1.04, 6.148, 2.089], [12.53, 12.859, 10.282], [6.415, 5.031, 6.697], [4.491, 5.838, 6.742], [7.306, 0.016, 9.517], [2.988, 0.619, 5.874], [10.248, 1.075, 2.441], [1.585, 9.177, 11.233], [8.757, 3.247, 4.506], [2.012, 4.243, 9.695], [13.382, 0.75, 0.989], [7.669, 2.035, 9.308], [5.038, 11.585, 10.235], [2.086, 5.623, 0.432], [8.512, 2.628, 11.083], [5.002, 4.004, 0.752], [6.188, 8.716, 12.02], [12.804, 2.582, 7.856], [3.543, 8.802, 1.093], [7.164, 6.983, 0.806], [6.205, 5.285, 11.465], [4.108, 6.499, 8.627], [12.134, 9.852, 12.658], [7.729, 6.545, 6.291], [2.759, 11.227, 7.5], [0.406, 9.738, 2.741], [12.834, 3.131, 3.609], [2.305, 1.927, 12.369], [7.567, 0.378, 13.896], [8.717, 11.314, 11.964], [0.997, 6.193, 12.664], [4.631, 6.145, 3.359]], "Sb": [[12.114, 4.678, 5.381], [9.703, 1.547, 0.047], [0.662, 8.214, 7.552], [5.207, 6.737, 13.224], [4.089, 9.379, 6.394], [1.21, 11.962, 5.739], [9.766, 9.255, 12.912], [6.622, 5.034, 2.219], [12.504, 12.016, 13.776], [6.359, 3.14, 12.662], [4.849, 13.706, 7.309], [12.776, 8.789, 4.345], [2.189, 8.053, 3.227], [0.969, 2.034, 10.297], [11.199, 2.477, 9.766], [12.251, 0.705, 6.321], [4.57, 1.991, 4.608], [9.402, 5.708, 11.608], [5.496, 9.56, 2.26], [4.425, 10.38, 12.328], [5.25, 13.916, 10.975], [7.869, 11.913, 0.22], [0.789, 2.739, 0.193], [12.828, 6.359, 10.009], [1.351, 13.865, 2.256], [7.378, 9.545, 8.541]]}}, "notes_on_the_results": {"why_null": "Values of youngs_modulus_gpa, bulk_modulus_gpa and shear_modulus_gpa that aren't known to be sound are left out."}, "run_times": ["melt and quench on a learned NEP in LAMMPS, and an anneal on PET-MAD-S 1.6, of which only 4 hot melts are used here, 6 runs (97 to 103 atoms): 1,552 to 1,796 s each on 4 vCPUs (AMD EPYC).", "r²SCAN+rVV10 dynamics in the DFT code, for one of a quench's four stages, 16 runs (97 to 103 atoms): 232 to 448 s each on one H100.", "r²SCAN+rVV10 relaxation, 4 runs (97 to 103 atoms): 39 to 432 s each on 8 vCPUs (AMD EPYC, Intel Xeon).", "r²SCAN optical spectrum and HSE06 levels in the DFT code, 4 runs (97 to 103 atoms): 137 to 170 s each on 16 vCPUs (Intel Xeon).", "r²SCAN+rVV10 elastic constants in the DFT code, with the ions' moves proposed by the learned potential PET-MAD-S 1.6, 4 runs (97 to 103 atoms): 174 to 441 s each on 16 vCPUs (AMD EPYC, Intel Xeon).", "r²SCAN response to a field in the DFT code, 4 runs (97 to 103 atoms): 15 to 21 s each on one H100.", "r²SCAN+rVV10 force constants in the DFT code, along moves proposed by the learned potential PET-MAD-S 1.6, 4 runs (97 to 103 atoms): 139 to 221 s each on 16 vCPUs (AMD EPYC, Intel Xeon)."]}